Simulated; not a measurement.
{"formula": "Bi4V2O11", "space_group": "P1", "property": "refractive index and optical absorption", "method": {"name": "r²SCAN by independent particles, moved to HSE06's gap, without excitons, local fields, phonons or spin–orbit coupling", "program": "dft", "known_error": "In our tests on 54 crystals with direct gaps over 1.2 eV, it missed the refractive index measured below the gap by 3% on average, while Abbe numbers were about a quarter too high, and absorption near the edge was often only half the measured."}, "notes": ["If p, d or f levels of Bi form a band edge, spin–orbit coupling mixes them, which can brighten a weak or forbidden transition, though not one that parity forbids.", "The onsets share the error of HSE06's gap. In our tests on 35 oxides of early transition metals to which it gave over 4 eV, HSE06's gap was always wider than the measured one, mostly an edge of absorption, by 1.0 eV on average.", "Coordinates of k are in the reciprocal axes of the conventional cell.", "The remaining notes are on the crystal's structure and ground state.", "With spin–orbit coupling a gap in r²SCAN is usually too narrow, so it needn't be nearer the real one than the gap without."], "caution": "Some of these results are doubtful; see the notes after them.", "values": {"refractive_index_at_long_wavelengths": 2.1, "electronic_permittivity": 4.4, "refractive_index_at_589_nm": 2.17, "refractive_index_at_589_nm_by_polarisation": {"at 23° from c": 2.13, "nearly perpendicular to the ac plane": 2.15, "at 37° from a": 2.23}, "birefringence_at_long_wavelengths": 0.089, "birefringence_at_589_nm": 0.1, "abbe_number": 21, "onset_of_direct_absorption_at_1_per_μm_eV": 4.14, "onset_above_band_gap_eV": 0.05, "onset_of_direct_absorption_at_10_per_μm_eV": 4.35, "direct_absorption_at_589_nm_per_μm": 0, "efficiency_of_an_ideal_solar_cell_0.5_μm_thick_by_direct_absorption_percent": 0.0}, "measured": ["Measured on Bi2VO5.5 (alloy): refractive index 2.4 (film, at 532 nm).", "Measured on Bi2VO5.5 (alloy): refractive index 2.42 (visible range, exact wavelength not stated; sol-gel film annealed at 650 C, spectroscopic ellipsometry)."], "structure": {"cell": {"a": 5.711, "b": 6.886, "c": 8.475, "alpha": 76.56, "beta": 75.04, "gamma": 69.87}, "sites": [["Bi", "1a", 0, 0, 0], ["Bi", "1a", 0.0736, 0.4235, 0.6472], ["Bi", "1a", 0.579, 0.604, 0.3436], ["Bi", "1a", 0.9062, -0.0051, 0.5398], ["V", "1a", 0.4451, 0.1384, 0.2945], ["V", "1a", 0.5839, 0.8214, 0.9024], ["O", "1a", 0.0208, 0.059, 0.7404], ["O", "1a", 0.1744, 0.0928, 0.2877], ["O", "1a", 0.217, 0.6985, 0.5122], ["O", "1a", 0.3456, 0.7186, 0.011], ["O", "1a", 0.4012, 0.297, 0.4414], ["O", "1a", 0.4439, 0.0746, 0.8564], ["O", "1a", 0.5894, 0.2403, 0.1142], ["O", "1a", 0.659, 0.8958, 0.3561], ["O", "1a", 0.7524, 0.7292, 0.7172], ["O", "1a", 0.7974, 0.7762, 0.0321], ["O", "1a", 0.8289, 0.4218, 0.5027]], "relaxed_in": "r²SCAN", "starting_structure": "a calculated one from the Alexandria database"}, "ground_state": {"method": "r²SCAN", "program": "dft", "energy_above_hull_meV_per_atom": 80, "magnetic_order": "none"}, "notes_on_the_results": {"notes": ["Every transition is moved up by 0.90 eV, which makes the least direct gap 4.14 eV, as in HSE06. The band gap in HSE06 is 4.09 eV, and without phonons nothing is absorbed between the two.", "The transition across r²SCAN's least direct gap, at a point near k = (0, 0.11, 0.33), is weak: its Kane energy 2|p|²/m is 0.18 eV, as a mean over polarisations. The first transition at that point whose mean Kane energy is 1 eV or more lies 1.67 eV higher.", "The polarisations' onsets lie close together: their spread, from where one reaches 1 per μm to where all do, is 0.07 eV.", "Up to 11 eV, the mean ε₂, smoothed by 0.1 eV, has a peak of 7.0 at 7.7 eV.", "Spin–orbit coupling, which is left out, narrows the least direct gap by 0.41 eV, and may move the onsets by as much.", "The remaining notes are on the crystal's structure and ground state.", "Such an estimate is often off by about 10 meV per atom. The estimate rests on a structure that a learned potential relaxed, and DFT didn't.", "Another structure of this formula, one from the Materials Project in space group P2_1/c, lies 75 meV per atom below the crystal.", "Without spin–orbit coupling, a wide gap in r²SCAN of an oxide of Bi is typically within about 10% of the measured edge of absorption."]}, "run_times": {"this_property": ["HSE06 single point with band energies (17 atoms, 18 k-points, bands at 9 k-points): 22 s on 16 vCPUs (Intel Xeon).", "r²SCAN single point with independent-particle optics (17 atoms, 60 k-points, 146 bands, k·p interpolation between the k-points): 3.0 min on 4 vCPUs (Intel Xeon).", "r²SCAN single point with independent-particle optics (17 atoms, 60 k-points, 1 k-point for the optics, 40 empty bands): 21 s on 16 vCPUs (Intel Xeon).", "Together these used 24 vCPU-minutes."]}}